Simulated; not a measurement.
{"formula": "Pt7ZnGe2", "space_group": "I4/mmm", "property": "plasma frequency and Fermi velocity", "method": {"name": "r²SCAN", "program": "The DFT code and BoltzTraP2 26.3.1", "known_error": "In our tests on 28 metals, its plasma frequencies missed the measured ones by 13% in the median and were mostly too high, most of all in the magnets Fe and FeSn, at 1.7 and 2.6 times the measured."}, "notes": ["BoltzTraP2 interpolated the bands from 918 irreducible k-points. The sums over the Fermi surface are at 300 K, without spin–orbit coupling. The plasma frequency is Drude's, unscreened. All electrons are taken to have one mean free path λ, which isn't calculated. Correlations that make electrons heavier are left out."], "values": {"plasma_frequency_eV": 3.8, "rms_fermi_velocity_1e5_m_per_s": 4.23, "resistivity_times_mean_free_path_1e-16_ohm_m2": 16.5, "lowest_plasma_frequency_eV": 3.69, "highest_plasma_frequency_eV": 3.85, "resistivity_times_mean_free_path_along_best_axis_1e-16_ohm_m2": 16.3, "resistivity_times_mean_free_path_along_worst_axis_1e-16_ohm_m2": 17.0}, "structure": {"cell": {"a": 3.992, "c": 19.917}, "sites": [["Pt", "2a", 0, 0, 0], ["Pt", "4d", 0, 0.5, 0.25], ["Pt", "8g", 0, 0.5, 0.0969], ["Zn", "2b", 0, 0, 0.5], ["Ge", "4e", 0, 0, 0.1725]], "relaxed_in": "r²SCAN", "starting_structure": "a calculated one from the Alexandria database"}, "ground_state": {"method": "r²SCAN", "program": "dft", "energy_above_hull_meV_per_atom": 7, "magnetic_order": "none"}, "notes_on_the_results": {"notes": ["The plasma frequency is 3.85 eV in the ab plane and 3.69 along c, with a root mean square of 3.80. On their own k-mesh, these sums have 0.49 states per eV and atom at the Fermi level.", "The resistivity times λ is 16.3 × 10⁻¹⁶ Ω m² in the ab plane and 17.0 along c, with a harmonic mean of 16.5."]}, "run_times": {"this_property": ["r²SCAN single point with band energies (10 atoms, 288 k-points, bands at 60 k-points): 18 s on 4 vCPUs (AMD EPYC).", "r²SCAN single point with band energies, 6 runs (10 atoms, 288 k-points): from 7 s (bands at 157 k-points) to 41 s (bands at 918 k-points) on 16 vCPUs, summing to 1.9 min.", "BoltzTraP2, band interpolation and Boltzmann transport, 4 runs (10 atoms, 8 bands): from 6 s (60 irreducible k-points) to 11 s (918 irreducible k-points) on 4 vCPUs (AMD EPYC), summing to 35 s.", "Together these used 34 vCPU-minutes."]}}